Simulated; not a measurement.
{"material": "Fm-3m Co₂MnAl(100) on Fm-3m Ni(100)", "family": "joints between two conductors", "design": {"substrate": "Ni", "film": "Co2MnAl", "fit": 1}, "method": "One abrupt interface between two stoichiometric slabs in vacuum, at 0 K, with the film strained to the substrate. Indices are on the axes of each space group's standard setting. Each crystal was relaxed beforehand in r²SCAN+rVV10 in VASP. The learned potential PET-MAD ranked its faces and endings, and with D3 chose the arrangement, and but for magnetic metals and some other magnets set the film's thinning and inner displacements and each slab's far face, which DFT holds as they are. r²SCAN+rVV10 in our DFT code (PAW, 480 eV, dipole correction) relaxed up to 6 Å on each side of the interface, and the same atoms of each slab alone, for up to three pairs of endings. The values are those of the pair with the highest work of separation less the cost of its two cuts, which is the potential's less what the bare slabs gain in DFT.", "check_against_measurements": {"summary": "The works were compared with published values for 30 pairs. The 6 pairs of solid elements, whose values rest on estimated surface energies, were 0.27 J/m² off (root mean square), but the 24 of a metal on a carbide, nitride or boride, mostly measured as liquid drops and then raised by 28% (the median by which the solid metals' calculated surface energies exceed their liquids' measured surface tensions), were 1.3 J/m² too high on average, and their differences hardly beat predicting none (1.15 against 1.26 J/m²). The work functions of 41 faces, nearly all of elements, were 0.31 eV off, and 0.11 eV too low on average. Works between other compounds, and the distance, are unchecked. About a fifth of the library was added after this comparison: most of its magnets, ordered alloys and semimetals, every crystal of over 24 atoms, and those with Pr, Nd or a noble gas.", "properties": {"work of separation": {"bar": "missed, with an error in a change of 1.18 J/m², against a bar of 0.45 and 1.44 for predicting no change", "least_change_taken_as_resolved": "1.45 J/m²"}, "contact potential": {"bar": "missed, with an error in a change of 0.41 eV, against a bar of 0.30 and 0.82 for predicting no change", "least_change_taken_as_resolved": "0.45 eV"}}}, "warnings": ["r²SCAN often makes a magnetic metal's moments too large, as it may Co₂MnAl's.", "Only one relative direction of the two magnets' spins was tried, with their net moments parallel.", "Nothing tests how far the two crystals would react in time, or whether this interface could be grown. Other faces, endings or oxygen contents can give very different values."], "substrate": {"formula": "Ni", "space_group": "Fm-3m", "lattice_lengths_A": [3.469, 3.469, 3.469], "face": "(100)", "cells_in_the_ending": 1, "outer_planes_before_relaxing": "Ni, Ni at 1.7 Å", "bare_work_function_eV": 5.05}, "film": {"formula": "Co2MnAl", "space_group": "Fm-3m", "lattice_lengths_A": [5.646, 5.646, 5.646], "face": "(100)", "cells_in_the_ending": 1, "outer_planes_before_relaxing": "Co₂, MnAl at 1.4 Å, Co₂ at 2.8 Å", "on_the_relaxed_bare_face": "each element's outermost atom lies at a depth of 0.0 Å for Co, 1.6 Å for Al and 1.6 Å for Mn", "note": "The lattice lengths are the unstrained crystal's, and the bare levels the strained film's.", "bare_work_function_eV": 4.33}, "fit": "2 cells of Co₂MnAl(100) on 5 of Ni(100), with [010] along [01-3], in 30.1 Å² and 75 atoms; the film is strained by −2.9% and −2.9% in the plane and +3.1% along its normal", "values": {"work_of_separation_J_per_m2": 4.33, "shortest_distance_across_A": 2.32, "contact_potential_eV": -0.73}, "standard_errors": {}, "definitions": {"work_of_separation_J_per_m2": "The energy to part the interface into two relaxed slabs, with the film still strained.", "shortest_distance_across_A": "The shortest distance between an atom of the substrate and one of the film.", "contact_potential_eV": "The film's work function less the substrate's, on the bare faces that join."}, "search": ["the learned potential PET-MAD, with D3's dispersion, relaxed 32 placings of 2 pairs of endings, and has a work of separation of 4.06 J/m² for this one", "Co₂MnAl ends, before relaxing and in one cell of its face, in Co₂, MnAl at 1.4 Å, Co₂ at 2.8 Å", "the potential has no spin, and was given Ni in place of Co and Cr in place of Mn", "in the search, ferromagnetic Ni kept its bulk's structure throughout", "in the search, magnetic Co₂MnAl kept its bulk's structure throughout"], "other_endings": ["in the same DFT with Co₂MnAl ending in MnAl, Co₂ at 1.4 Å, MnAl at 2.8 Å, which ranks 0.86 J/m² behind: contact potential −1.19 eV and work of separation 3.60 J/m², with a bare work function of 3.86 eV for Co₂MnAl and Mn–Ni nearest across (its joined cell's furthest atom, of Ni, moved 0.31 Å)"], "bonding": "shortest distance across 2.32 Å (Co–Ni, the film's atom first); contacts within 1.17 times their covalent radii and 0.7 Å of both atoms' shortest: Co–Ni 53.2 per nm² at 2.32–2.71 Å", "magnetism": ["bulk Co₂MnAl is ferromagnetic, with 0.8 µB on Co and 2.9 µB on Mn and 4.1 µB for each formula unit, which came lowest from 10 collinear starts in VASP's r²SCAN before it was relaxed, by 54 meV for each magnetic atom; longer and non-collinear orders weren't tried, and the real crystal's may differ", "in our DFT code's spheres, which differ from VASP's, its magnetic atoms nearest the interface have 1.9 µB on Co, against 1.9 µB on Co at the bare face; inside the slab they have 2.8 µB on Mn and 0.9 µB on Co", "with spins started as in the bulk, the joined cell has 76.9 µB, and its parts 75.8"], "moments_of_the_structures_atoms_bohr_magnetons": [0.88, 0.81, 0.8, 0.8, 0.81, 0.8, 0.81, 0.88, 0.82, 0.8, 0.8, 0.81, 0.78, 0.81, 0.88, 0.82, 0.81, 0.8, 0.81, 0.78, 0.74, 0.88, 0.82, 0.8, 0.8, 0.81, 0.78, 0.81, 0.88, 0.82, 0.8, 0.8, 0.81, 0.78, 0.81, 3.58, -0.07, 1.11, 1.11, 2.8, -0.1, 0.88, 0.88, 2.79, -0.1, 0.87, 0.87, 2.81, -0.1, 1.03, 1.03, 3.27, -0.09, 1.91, 1.91, 3.58, -0.07, 1.11, 1.11, 2.8, -0.1, 0.88, 0.88, 2.79, -0.1, 0.87, 0.87, 2.81, -0.09, 1.03, 1.03, 3.57, -0.09, 1.91, 1.91], "structure": {"cell_A": [[2.453, 4.906, 0.0], [-4.906, 2.453, 0.0], [0.0, 0.0, 40.32]], "symbols": "Ni Ni Ni Ni Ni Ni Ni Ni Ni Ni Ni Ni Ni Ni Ni Ni Ni Ni Ni Ni Ni Ni Ni Ni Ni Ni Ni Ni Ni Ni Ni Ni Ni Ni Ni Mn Al Co Co Mn Al Co Co Mn Al Co Co Mn Al Co Co Mn Al Co Co Mn Al Co Co Mn Al Co Co Mn Al Co Co Mn Al Co Co Mn Al Co Co", "substrate_atoms": 35, "positions_from_the_learned_potential_A": [[-2.45, 2.45, 7.39], [-1.23, 3.68, 9.13], [-2.45, 2.45, 10.86], [-1.23, 3.68, 12.6], [-2.45, 2.45, 14.33], [-1.23, 3.68, 16.07], [-2.45, 2.45, 17.8], [-2.45, 4.91, 7.39], [-1.23, 6.13, 9.13], [-2.45, 4.91, 10.86], [-1.23, 6.13, 12.6], [-2.45, 4.91, 14.33], [-1.23, 6.13, 16.07], [-2.45, 4.91, 17.8], [0.0, 0.0, 7.39], [-3.68, 3.68, 9.13], [0.0, 0.0, 10.86], [-3.68, 3.68, 12.6], [0.0, 0.0, 14.33], [-3.68, 3.68, 16.07], [0.0, 0.0, 17.8], [0.0, 2.45, 7.39], [1.23, 3.68, 9.13], [0.0, 2.45, 10.86], [1.23, 3.68, 12.6], [0.0, 2.45, 14.33], [1.23, 3.68, 16.07], [0.0, 2.45, 17.8], [0.0, 4.91, 7.39], [-1.23, 1.23, 9.13], [0.0, 4.91, 10.86], [-1.23, 1.23, 12.6], [0.0, 4.91, 14.33], [-1.23, 1.23, 16.07], [0.0, 4.91, 17.8], [-2.41, 7.26, 32.93], [0.05, 6.03, 32.93], [0.66, 4.2, 31.47], [-0.57, 1.74, 31.47], [0.05, 6.03, 30.01], [-2.41, 7.26, 30.01], [-0.57, 1.74, 28.56], [0.66, 4.2, 28.56], [-2.41, 7.26, 27.1], [0.05, 6.03, 27.1], [0.66, 4.2, 25.65], [-0.57, 1.74, 25.65], [0.05, 6.03, 24.19], [-2.41, 7.26, 24.19], [-0.57, 1.74, 22.74], [0.66, 4.2, 22.74], [-2.41, 7.26, 21.28], [0.05, 6.03, 21.28], [0.66, 4.2, 19.83], [-0.57, 1.74, 19.83], [-1.18, 3.58, 32.93], [-3.63, 4.81, 32.93], [-3.02, 2.97, 31.47], [-1.79, 5.42, 31.47], [-3.63, 4.81, 30.01], [-1.18, 3.58, 30.01], [-1.79, 5.42, 28.56], [-3.02, 2.97, 28.56], [-1.18, 3.58, 27.1], [-3.63, 4.81, 27.1], [-3.02, 2.97, 25.65], [-1.79, 5.42, 25.65], [-3.63, 4.81, 24.19], [-1.18, 3.58, 24.19], [-1.79, 5.42, 22.74], [-3.02, 2.97, 22.74], [-1.18, 3.58, 21.28], [-3.63, 4.81, 21.28], [-3.02, 2.97, 19.83], [-1.79, 5.42, 19.83]], "relaxed_positions_A": [[-2.45, 2.45, 7.39], [-1.23, 3.68, 9.13], [-2.45, 2.45, 10.86], [-1.23, 3.68, 12.6], [-2.46, 2.46, 14.33], [-1.23, 3.68, 16.05], [-2.43, 2.43, 17.77], [-2.45, 4.91, 7.39], [-1.23, 6.13, 9.13], [-2.45, 4.91, 10.86], [-1.23, 6.13, 12.6], [-2.45, 4.91, 14.33], [-1.24, 6.15, 16.05], [-2.47, 4.88, 17.77], [0.0, 0.0, 7.39], [-3.68, 3.68, 9.13], [0.0, 0.0, 10.86], [-3.68, 3.68, 12.6], [-0.0, 0.0, 14.31], [-3.69, 3.67, 16.06], [-0.0, 0.0, 17.9], [0.0, 2.45, 7.39], [1.23, 3.68, 9.13], [0.0, 2.45, 10.86], [1.23, 3.68, 12.6], [-0.0, 2.45, 14.33], [1.24, 3.69, 16.06], [0.02, 2.48, 17.77], [0.0, 4.91, 7.39], [-1.23, 1.23, 9.13], [0.0, 4.91, 10.86], [-1.23, 1.23, 12.6], [0.0, 4.9, 14.33], [-1.22, 1.22, 16.06], [-0.03, 4.93, 17.77], [-2.45, 7.36, 33.02], [-0.0, 6.14, 33.02], [0.61, 4.3, 31.56], [-0.62, 1.84, 31.56], [-0.0, 6.14, 30.11], [-2.45, 7.36, 30.11], [-0.62, 1.84, 28.65], [0.61, 4.3, 28.65], [-2.45, 7.36, 27.2], [-0.0, 6.14, 27.2], [0.61, 4.3, 25.74], [-0.62, 1.84, 25.74], [-0.0, 6.14, 24.29], [-2.45, 7.36, 24.27], [-0.63, 1.85, 22.82], [0.6, 4.28, 22.82], [-2.45, 7.36, 21.33], [-0.0, 6.14, 21.47], [0.96, 3.83, 19.55], [-1.08, 1.49, 19.55], [-1.23, 3.68, 33.02], [-3.68, 4.91, 33.02], [-3.07, 3.07, 31.56], [-1.84, 5.52, 31.56], [-3.68, 4.91, 30.11], [-1.23, 3.68, 30.11], [-1.84, 5.52, 28.65], [-3.07, 3.07, 28.65], [-1.23, 3.68, 27.2], [-3.68, 4.91, 27.2], [-3.07, 3.07, 25.74], [-1.84, 5.52, 25.74], [-3.68, 4.91, 24.29], [-1.23, 3.68, 24.29], [-1.82, 5.51, 22.82], [-3.06, 3.09, 22.82], [-1.23, 3.68, 21.14], [-3.68, 4.91, 21.47], [-3.42, 3.53, 19.55], [-1.38, 5.87, 19.55]], "largest_force_eV_per_A": 0.072}, "run_times": ["structure search with the learned potential PET-MAD and D3 (75 atoms): 114 s on 16 vCPUs (Intel Xeon).", "r²SCAN+rVV10 relaxation of a slab in our DFT code, 6 runs (35 to 75 atoms): 203 to 3,814 s each on 16 vCPUs (AMD EPYC, Intel Xeon).", "r²SCAN+rVV10 single point of a slab in our DFT code, 5 runs (35 to 75 atoms): 59 to 572 s each on 16 vCPUs (AMD EPYC, Intel Xeon)."]}